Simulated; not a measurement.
{"formula": "PdBiSb", "space_group": "Pmn2_1", "property": "orbital make-up of the electronic states", "method": {"name": "r²SCAN+rVV10, with Löwdin's projections of the states", "program": "our DFT code", "known_error": "In our tests on 61 crystals, our DFT code and VASP agreed within 0.05 eV on a centre and 1 point on a share nine times in ten, but another choice of orbitals often changes a share by 10 to 60% of itself, and typically moves a centre by 0.1 eV, or by 0.3 for an early metal's d and 0.7 for a metal's p."}, "notes": ["Our DFT code projects the states on free atoms' orbitals, made orthogonal by Löwdin's method, and our own script averages over energy, so counts and shares are approximate.", "A shell's centre is the mean energy of the middle 80% of its filled states, over all its element's atoms, and its marks are the means around their 10% and 90% points. Its count includes its share of the bonds, so a formally empty shell has one too.", "Energies are from the Fermi level, and states are counted down to −12 eV, or −17 for Bi 6s, Bi 6p, Sb 5s and Sb 5p. A shell may have gaps between its marks, so its centre is a mean and needn't be a level. Weight in a distant band can pull a mark far out, and the centre too.", "Densities of states are of both spins, and are converged to about 5%, except beside narrow peaks and in dips. Those at the Fermi level are averaged over about 0.1 eV, so beside a steep edge they take in its tail.", "The rest of the states lies in shells that aren't named, such as most elements' outer s, or in no orbital, as between the atoms. Most metals' empty p shells aren't projected on, so their neighbours' counts and shares take in part of that weight.", "These states are calculated without spin–orbit coupling, which would split Bi 6p and Sb 5p."], "values": {"filled_shells": {"Pd 4d": {"electrons_per_atom": 9.2, "centre_eV": -3.79, "lower_mark_eV": -5.1, "upper_mark_eV": -2.5}, "Bi 6s": {"electrons_per_atom": 1.8, "centre_eV": -11.08, "lower_mark_eV": -12.3, "upper_mark_eV": -5.8}, "Bi 6p": {"electrons_per_atom": 3.1, "centre_eV": -2.99, "lower_mark_eV": -6.3, "upper_mark_eV": -0.7}, "Sb 5s": {"electrons_per_atom": 1.7, "centre_eV": -9.31, "lower_mark_eV": -11.3, "upper_mark_eV": -4.1}, "Sb 5p": {"electrons_per_atom": 3.3, "centre_eV": -3.09, "lower_mark_eV": -6.0, "upper_mark_eV": -0.7}}, "states_at_the_fermi_level_per_eV_per_atom": 0.43, "mean_states_per_eV_per_atom_in_ranges_from_the_fermi_level": {"−1.5 to 0 eV": 0.47, "−0.3 to 0 eV": 0.41, "0 to 0.3 eV": 0.4, "0 to 1.5 eV": 0.41}, "shares_at_the_fermi_level_percent": {"Sb 5p": 36, "Bi 6p": 32, "Pd 4d": 18, "Sb 5s": 5, "Bi 6s": 4, "the rest": 4}, "states_at_the_fermi_level_per_eV_per_atom_of_its_element": {"Pd 4d": 0.23, "Bi 6s": 0.053, "Bi 6p": 0.41, "Sb 5s": 0.071, "Sb 5p": 0.47}}, "structure": {"cell": {"a": 4.098, "b": 5.436, "c": 6.723}, "sites": [["Pd", "2a", 0, 0.2328, 0], ["Bi", "2a", 0, 0.4639, 0.3644], ["Sb", "2a", 0, 0.0363, 0.6398]], "relaxed_in": "r²SCAN+rVV10", "starting_structure": "a calculated one from the Alexandria database"}, "ground_state": {"method": "r²SCAN+rVV10", "program": "our DFT code", "energy_above_hull_meV_per_atom": 17, "magnetic_order": "none"}, "notes_on_the_results": {"notes": ["Within 1.5 eV of the Fermi level the density of states, per eV and atom and averaged over about 0.1 eV, is highest (0.67) at the lower end of that range. Within 1.5 eV of the Fermi level it is lowest (0.32) at −0.50 eV."]}, "run_times": {"this_property": ["Our DFT code, r²SCAN+rVV10 single point with density of states (6 atoms, 378 k-points, 1,920-point k-mesh for the density of states): 77 s on 16 vCPUs (Intel Xeon)."]}}